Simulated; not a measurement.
{"formula": "Li4ZrTiO6", "space_group": "C2", "property": "electric field gradients and quadrupole couplings", "method": {"name": "r²SCAN", "program": "dft", "known_error": "In our tests on 74 crystals, 83 quadrupole couplings of various elements lay typically 10% from the measured ones, and within 25% four times in five, though small ones can be far off."}, "notes": ["The gradients are for atoms at rest. Vzz is the tensor's principal value of largest size. A coupling is the size of eQVzz/h, for the isotope's tabulated quadrupole moment Q (Stone, IAEA, INDC(NDS)-0833, 2021). A site's number counts its element's sites in the structure's order.", "The remaining notes are on the crystal's structure and ground state.", "In a wide-gap oxide of Ti, V, Nb, Ta, Mo or W, the gap in r²SCAN is typically 0 to 15% below the measured edge of absorption, by our tests."], "caution": "Some of these results are doubtful; see the notes after them.", "values": {"sites": {"Li1": {"Vzz_1e21_V_per_m2": 0.075, "asymmetry": 0.36, "isotope": "7Li", "quadrupole_coupling_size_MHz": 0.073, "highest_NQR_line_MHz": 0.037}, "Li2": {"Vzz_1e21_V_per_m2": 0.108, "asymmetry": 0.46, "isotope": "7Li", "quadrupole_coupling_size_MHz": 0.105, "highest_NQR_line_MHz": 0.054}, "Li3": {"Vzz_1e21_V_per_m2": -0.092, "asymmetry": 0.16, "isotope": "7Li", "quadrupole_coupling_size_MHz": 0.089, "highest_NQR_line_MHz": 0.045}, "Li4": {"Vzz_1e21_V_per_m2": -0.012, "asymmetry": 0.71, "isotope": "7Li", "quadrupole_coupling_size_MHz": 0.012, "highest_NQR_line_MHz": 0.007}, "Zr": {"Vzz_1e21_V_per_m2": 4.52, "asymmetry": 0.19, "isotope": "91Zr", "quadrupole_coupling_size_MHz": 19.2, "highest_NQR_line_MHz": 5.73}, "Ti": {"Vzz_1e21_V_per_m2": -0.48, "asymmetry": 0.32, "Vzz_axis": "at 75° to its shortest bond (to O)", "isotope": "49Ti", "quadrupole_coupling_size_MHz": 2.86, "highest_NQR_line_MHz": 0.607}, "O1": {"Vzz_1e21_V_per_m2": 1.59, "asymmetry": 0.91, "isotope": "17O", "quadrupole_coupling_size_MHz": 0.985, "highest_NQR_line_MHz": 0.264}, "O2": {"Vzz_1e21_V_per_m2": -1.21, "asymmetry": 0.74, "isotope": "17O", "quadrupole_coupling_size_MHz": 0.752, "highest_NQR_line_MHz": 0.208}, "O3": {"Vzz_1e21_V_per_m2": -1.18, "asymmetry": 0.75, "isotope": "17O", "quadrupole_coupling_size_MHz": 0.728, "highest_NQR_line_MHz": 0.201}}}, "structure": {"cell": {"a": 5.229, "b": 9.084, "c": 5.127, "beta": 109.44}, "sites": [["Li", "2a", 0, 0, 0], ["Li", "2a", 0, 0.3149, 0], ["Li", "2a", 0, 0.6879, 0], ["Li", "2b", 0, 0.1654, 0.5], ["Zr", "2b", 0, 0.4992, 0.5], ["Ti", "2b", 0, 0.834, 0.5], ["O", "4c", 0.2226, 0.6719, 0.7354], ["O", "4c", 0.2364, 0.837, 0.2709], ["O", "4c", 0.2385, 0.982, 0.7298]], "relaxed_in": "r²SCAN", "starting_structure": "a calculated one from the Open Quantum Materials Database"}, "ground_state": {"method": "r²SCAN", "program": "dft", "energy_above_hull_meV_per_atom": 22, "magnetic_order": "none"}, "notes_on_the_results": {"notes": ["Where the asymmetry is near 1, Vzz's sign and axis say little."]}, "run_times": {"this_property": ["r²SCAN single point with electric field gradients (12 atoms, 336 k-points): 22 s on 4 vCPUs (Intel Xeon)."]}}